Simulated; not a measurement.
{"film": "Ir", "face": "Ir(100)", "precursor": "Ir(EtCp)(chd)", "co_reactants": ["O3"], "abbreviations": {"EtCpH": "1-ethylcyclopentadiene, C7H10", "EtCp": "ethylcyclopentadienyl, C7H9", "chd": "1,3-cyclohexadiene, C6H8", "C6H6": "benzene, C6H6"}, "about": "A calculated cycle of thermal atomic layer deposition (ALD), in growth on one face of the film itself, so it says nothing of nucleation on another material. Its values are calculated, and use a measurement only where they say so. The precursor and the process may never have been tried, and volatility wasn't calculated. * marks an adsorbed species, (g) a gas and (s) a solid. Formulas show which atoms are joined, and no multiple bonds.", "caveat": "In rev-vdW-DF2's tests of this slab with Cl, CO and an adatom, a finer k-mesh than the energies' moved an energy of adsorption by up to 0.009 eV (0.5%), a wider cell (where the site was the same) by 0.02 eV (0.9%), and more held layers by 0.06 eV (3.3%), where the percentages are of those energies' mean size. This face is as it was cut. A real clean Ir(100) takes on a denser, nearly hexagonal top layer, which many adsorbates undo, and which wasn't calculated.", "series": ["Thermal ALD on Ir(100) with O3, in which the metal's precursor changes", "Thermal ALD on Ir(100) from Ir(EtCp)(chd), in which the co-reactant changes", "Thermal ALD from Ir(EtCp)(chd) and O3, in which the film or its face changes"], "conditions": "Ir(EtCp)(chd) at 10 Pa for 2 s, then O3 at 100 Pa for 10 s, each followed by 5 s in vacuum.", "method": {"slab": "The slab was cut from the crystal at rev-vdW-DF2's lattice (a = 3.859 Å), and is 7.7 Å thick, with its lowest 60% of atoms held. In rev-vdW-DF2 its surface energy is 22% above that of the lowest face that was tried, (111).", "dft": "Plane-wave PAW DFT in our DFT code. Each adsorbed fragment and each step was calculated alone on a slab about 11 to 14 Å wide. Learned potentials proposed poses and paths, and rev-vdW-DF2 gave the structures and the adsorbates' harmonic vibrations. r²SCAN+rVV10, optB88-vdW and RPBE are single points on those. optB88-vdW is close kin to rev-vdW-DF2, so their agreement shows little. RPBE has no dispersion, and can leave a molecule unbound on those structures, which acts as a false barrier to its landing, so its kinetics means little for bulky precursors.", "network": "The steps were listed by rule: the loss of each ligand, the scissions of small fragments, chosen transfers of H and of ligands, and the ways to volatile products. A step outside that list may be faster. A metal complex or silane that any of our cycles doses is taken only in the pose in which it lands, even where a step makes it on the face. Some have a form that is lower by 0.2 to about 2 eV, so such a step can be far too slow. A larger ligand breaks down only by the one or two routes that a rough search with the learned potential PET-MAD found easiest, and takes H in one order. That choice matters: for one Ru precursor, adding other cycles' carbon fragments cut the growth 7 to 600 times, and the precursor's own deposition thousands of times.", "rates": "Harmonic transition-state theory, on the adsorbates' own modes less a saddle's lowest, with those under 50 cm⁻¹ raised to that, and ideal gases with their full entropy. There's no tunnelling, and equivalent paths count once. Diffusion and a molecule's landing in its adsorbed state are assumed to have no barrier. An atom joins or leaves a solid, with no barrier, as a bare adatom. On a flat face a lone one usually lies well above the solid, so the last ligand may leave more easily at a real step or island. A metal atom can also do so with one of the face's O, as at a kink, and in a further run with one halogen. Either can give etching, which may or may not be real. Where DFT's layers of a compound film's own elements, or of Al or Zn, gather into islands, atoms also pass straight between those and the solids, which can speed etching as well as growth, though a step's values are a lone adatom's. Other atoms first have to leave theirs.", "simulation": "Our own mean-field rate equations, with 15 sites a nm² and nothing fitted to measurements, ran from the clean face for up to 100 cycles. Residues can go on building up for thousands, so even a growth that isn't marked as still changing may later fall, or stop. By-products never return, one with a metal, Si or B but no C or H leaves no faster than its vapour pressure in that functional allows (where it isn't also a reactant, and the calculated solids and 100 Pa of O2 can make it up; RPBE's is often many powers of ten above the others', and can give false etching), and the face keeps its structure. In a cycle, residues stay on top and block the face, and a solid that their chemical potentials favour is only noted. The precursor was also run by itself, on the steps that all its cycles on this face share, and once more with its metal's carbides, nitrides, oxides and phosphides free to grow and one atomic layer of the film within reach. Any carbon of its own can also become graphite, with no barrier, in a third such run, and in no other. In those three its own O, and its N except on a nitride, are crowded as its other fragments are. No other solid has a surface of its own, so the model can miss the growth of an oxide that ends a real window. The cycles ended sooner only where they repeated exactly, or were very slow to integrate. Any others are marked as still changing if their deposit varied by over 5% plus 0.005 atoms a nm² in the last 30, unless they swing. A swing's mean can depend on the time steps. Bare foreign adatoms that are under 1e-20 a site name no solid, unless the face also holds islands of them, or bare carbon chains.", "crowding": "A fragment's binding weakens as in DFT's layers of it, or of one with the same two or more atoms other than H, and steeply beyond the densest, which a small cell can make too sharp for a large ligand. Any other, and NH3, is raised by the layer's spreading pressure times its van der Waals footprint, and if it's volatile by at most its binding. Any attraction in DFT's layers is left out, unless single atoms gather into islands. A gas with a calculated vapour pressure counts as volatile above 1e-4 Pa, a sharp switch that can itself start or stop the growth. Only this cycle's own layers lend their curves, so another cycle on this face may crowd the same fragment differently. A molecule that may lie on top of the layer takes almost no room, so one that evaporates slowly can pile up past a layer. A metal complex's saddle is raised as its reactants are, and any other by the mean of its two sides. There are no hydrogen bonds between unlike species, so NH3 and H2O are hindered too much. In 5678 of our rev-vdW-DF2 calculations of a fragment or a saddle in a layer of another, made after this rule was chosen, the mean rise was 0.52 eV, and 0.80 eV by this rule, whose mean error was 0.50 eV (77% of the rises' mean size). 40% of those layers were of O, CO, Cl or F, and 75% on pure metals. A full layer can jam, since a step's products need their whole size in it, which can give a false lack of growth. Growth can be very sensitive to those sizes: making one residue 7% smaller cut one cycle's a hundredfold, and giving fragments that differ only in H their own sizes, in place of one, moved some onsets by over 200 K, in several functionals alike. The model also assumes that H crowds only H, that bare metal atoms crowd only each other, that a co-reactant's own O, N, halogen, Si, B, Al or Zn species crowd only each other (but for O beside a halide or oxide precursor), and that all the rest crowd each other. In DFT's layers those groups do crowd each other. The assumption stands in for a real layer's defects and for reactions on top of it, so the groups' amounts can add up to more than a real face holds. One further run has a single group. Where a layer was calculated in two cells, and its lone fragment binds more strongly in the wider one than in the narrower, that gain is left out, as is any smaller repulsion."}, "checks_against_measurements": ["This model missed our pass mark against published processes (70% of each outcome right, and temperatures within 50 K, better than guessing their median and 75% in order). So did an earlier version, whose cases guided its changes. It ran at its own doses, on flat faces, and is fitted to no case, but wasn't built blind to any. Growth counted, self-limited or not, at any temperature that the paper tried, unless one foreign solid stayed favoured. The figures are rev-vdW-DF2's. Its new cases are too few for a pass. Of 6 processes that grew the metal, it grew it in 3, but all of those are just old cases with one more dose. In 6 that grew an oxide or a nitride, it grew no metal, but nothing else either. For 7 precursors, its temperatures of decomposition were a mean 219 K from the published ones (42% of the absolute temperature; +162 K with its sign), or 120 K (23%; +40 K) if their carbon can become graphite, against 85 K for guessing their median. Many of the published ones are only upper bounds, and one is disputed. On the old cases, which are no test of the changes, it grew the metal in 19 of the 24 that did (RPBE in 4, and rev-vdW-DF2 in 2 if every adsorbate crowds every other), and wrongly in 3 of the 11 that didn't. It was off by 78 K (16%; +58 K) in 18 lowest reported temperatures of growth, against 47 K for guessing, and by 267 K (50%; +255 K) in 8 of decomposition, or 126 K (24%; +37 K) with graphite, against 86 K. Temperatures outside 50 to 650 °C count as those ends, and without graphite 9 of the 15 precursors didn't decompose below 650 °C. Most of the processes that grew the metal burn the ligands of Ru, Rh or Ir, and none confirms the model's growth from a chloride, or of a silicide or an aluminide.", "The model also missed our pass mark on published processes for Co, Cu, Ni, Pt, W and four nitrides, with no silicide or aluminide among them. They were listed beforehand, but the model was then changed after runs on closely related cycles, and a few weren't calculated. In rev-vdW-DF2 it grew the metal in 13 of 15 that did (7 if every adsorbate crowds every other, and 4 in RPBE), though two of those were only a Cu precursor's own decomposition. The count stayed at 13 until more of nitrogen's steps were added, which made it 14, but that came after these results had been seen, so the gain is no test. It grew the metal in just 2 of 12 more that had been set aside as poorer tests. It grew a conducting nitride in 2 of 10 that did, and only from 450 °C. Of 28 that gave an oxide, another nitride or nothing, it wrongly grew the conductor in 11 (4 with that crowding), and nothing in 14. With O₂ or O₃ as the only co-reactant, all 12 processes of Co, Cu, Ni and W really gave oxides, but it gave the metal in 7. It was off by a mean 122 K (23% of the absolute temperature; +89 K with its sign) in 11 lowest reported temperatures of growth, most of all on the nitrides, against 79 K for guessing their median. In 11 temperatures of decomposition, many only bounds and none on Cu or Ni, it was off by 264 K (51%; +264 K), or 135 K (26%; +84 K) with graphite, against 66 K. Those figures count as 650 °C the 2 that didn't grow below that, and the 7 that didn't decompose (1 with graphite).", "Against the tabulated enthalpies of 26 whole reactions of 12 precursors (halides, carbonyls and RuO₄), for each molecule of precursor, the mean absolute error was 1.57 eV (47% of the mean size) in rev-vdW-DF2, 1.59 (47%) in r²SCAN+rVV10, 1.94 (57%) in optB88-vdW and 1.76 (52%) in RPBE. Every one was too far uphill in every method, so the methods' spread doesn't show this error. VASP repeated three of them in all but RPBE, and was a further 0.05 to 0.36 eV uphill (2% to 13% of the error). In rev-vdW-DF2, 93 differences between them of over 0.3 eV (5.1 on average) were 15% off, and 95% had the right sign. So rev-vdW-DF2 missed our pass mark (0.5 eV and 15%). For 3 that burn two precursors' ligands, the mean absolute error was 5.53 eV (8.9% of the mean size) in rev-vdW-DF2, 4.46 (7.1%) in r²SCAN+rVV10, 5.67 (9.1%) in optB88-vdW and 4.88 (7.8%) in RPBE. So rev-vdW-DF2 missed our pass mark (the same).", "Against 15 barriers of small molecules on Ru, Rh, Ir and NiAl, derived from measurements (three are those of functionals that match molecular beams, one of them RPBE), the mean absolute error was 0.41 eV (46% of the mean size) in rev-vdW-DF2, 0.50 (55%) in r²SCAN+rVV10, 0.35 (39%) in optB88-vdW and 0.16 (18%) in RPBE. On average rev-vdW-DF2 put the 7 from the gas 0.56 eV (77%) too low, the 5 splittings on the surface 0.29 eV (31%) too low and the 3 recombinations 0.28 eV (22%) too high. In rev-vdW-DF2, 29 differences between them of over 0.2 eV (0.87 on average) were 58% off, and 86% had the right sign. So rev-vdW-DF2 missed our pass mark (0.2 eV and 25%, with differences under 50% off and 85% right in sign). RPBE met it. Trends between faces are barely tested. No measured case had a halogen, a precursor or a large ligand, or was on Mo or a silicide.", "Against 9 binding energies of H, O and small molecules on Ru, Rh and Ir, derived from measurements, the mean absolute error was 0.33 eV (29% of the mean size) in rev-vdW-DF2, 0.49 (43%) in r²SCAN+rVV10, 0.33 (29%) in optB88-vdW and 0.29 (25%) in RPBE. In rev-vdW-DF2, all of them were too strong. RPBE's error is mostly that of NH₃ and two alkanes, which it binds too weakly or not at all. In rev-vdW-DF2, 7 differences between them of over 0.2 eV (0.61 on average) were 25% off, and 100% had the right sign. So rev-vdW-DF2 missed our pass mark (0.2 eV and 25%, with differences under 50% off and 85% right in sign). Trends between faces are barely tested. No measured case had a halogen, a precursor or a large ligand, or was on Mo or a compound."], "this_network": {"fragments": 144, "steps": {"with a saddle": 229, "with no saddle on their lowest proposed path": 1, "with an estimated top": 7, "dropped, since a fragment of theirs falls apart by itself": 2, "left out for want of a value": 1}, "layers": 12, "left_out": ["C2H5* → CH3* + CH2*"]}, "how_steps_are_given": "Each functional's list is the reaction energy and the barrier (electronic, in eV), and log10 of the rate constant per second at 200, 300 and 400 °C. All are for the bare face, and count from reactants that lie apart, so crowding changes them. A rate is the constant times each reactant's coverage, and a landing's is for one site at its dose's pressure. The bonds and the prefactor are rev-vdW-DF2's, and the prefactor goes with the electronic barrier at 300 °C. The lists of fastest steps rank only scissions, chosen transfers and desorption, and not additions or most other reverse steps, which may be faster.", "cycle": {"simulation": "rev-vdW-DF2's at 225 °C", "outcome": "self-limited growth", "its last cycle's balance for each Ir atom, to two figures, without traces but with side reactions, which an endless supply of gas can make huge": "Ir(EtCp)(chd)(g) + 7.2e+06 O3(g) → Ir(s) + 0.71 C6H6(g) + 8.7 CO2(g) + 0.078 CO(g) + 1.4 H2(g) + 1.1e+07 O2(g) + 5 H2O(g)", "doubt": "For its gases to leave at 225 °C, the model's crowding has to weaken their binding: C6H6's by at least 1.3 eV. On a real face they may stay, or react in another way.", "route": "One closed route along that cycle's net flows, for one unit of Ir. Others run beside it, so its net reaction needn't be the balance.", "net": {"reaction": "Ir(EtCp)(chd)(g) + 69/2 O3(g) → Ir(s) + 13 CO2(g) + 69/2 O2(g) + 17/2 H2O(g)", "electronic energy, and free energy at 200, 300 and 400 °C with each gas at 1 bar, in eV": {"rev-vdW-DF2": [-117.37, -131.08, -134.06, -136.97], "r²SCAN+rVV10": [-133.64, -147.36, -150.34, -153.25], "optB88-vdW": [-119.19, -132.91, -135.89, -138.8], "RPBE": [-122.14, -135.85, -138.84, -141.74]}, "agreement": "The functionals agree on the sign at 300 °C, where they differ by up to 16.28 eV, or 12% of its mean size.", "by_other_methods": {"about": "Enthalpy at 298 K, partly from measurement. The gases and the solid's free atoms are in each method, in Gaussians, with rev-vdW-DF2's vibrations. The atoms condense by their elements' measured enthalpies of sublimation (CRC Handbook, 2000), and a compound forms from its elements in rev-vdW-DF2. It has no spin–orbit coupling, whose lowering of a heavy atom would put deposition further downhill. No rate or simulation uses it. Against the tabulated enthalpies of 12 reductions of gaseous halides and oxides by H₂, the mean absolute error was 0.46 eV (20% of the mean size) in ωB97M-V, 0.55 (23%) in ωB97M(2) and 0.35 (15%) in CCSD(T). So ωB97M-V missed our pass mark (0.5 eV and 15%). On the 26 reactions by which the slabs' methods were checked, the mean absolute error was 0.72 eV (21% of the mean size) in ωB97M-V, 0.85 (25%) in ωB97M(2) and 0.32 (9.4%) in CCSD(T). On the 3 that burn ligands, the mean absolute error was 1.68 eV (2.7% of the mean size) in ωB97M-V, 1.68 (2.7%) in ωB97M(2) and 0.32 (2.1%) in CCSD(T) (on the 1 that gave a value). No scored case had Rh or Ir.", "enthalpy_at_25_°C_eV": {"CCSD(T)": -129.67, "ωB97M-V": -140.01, "ωB97M(2)": -138.13}}}, "doses": [{"dose": "Ir(EtCp)(chd)", "sum": "Ir(EtCp)(chd)(g) + 11/2 O* → Ir(s) + cyclo[C(CH2)CHCHCHCH]* + cyclo[CCCHCHCHCH]* + CO2(g) + 7/2 H2O(g)", "steps": [{"step": "Ir(EtCp)(chd)(g) → Ir(EtCp)(chd)*", "rev-vdW-DF2": [-1.62, 0.0, 3.6, 3.6, 3.5], "r²SCAN+rVV10": [-1.98, 0.0, 3.6, 3.6, 3.5], "optB88-vdW": [-1.7, 0.0, 3.6, 3.6, 3.5], "RPBE": [0.07, 0.07, -2.3, -2.0, -1.8]}, {"step": "Ir(EtCp)(chd)* → Ir(chd)* + (EtCp)*", "note": "Its top isn't a converged saddle, but is held where a learned potential's was.", "rev-vdW-DF2": [-4.15, 11.4, 11.6, 11.7], "r²SCAN+rVV10": [-4.49, 0.1, 12.1, 12.1, 12.2], "optB88-vdW": [-4.03, 0.26, 10.4, 10.7, 11.0], "RPBE": [-3.46, 0.49, 8.0, 8.7, 9.3], "log10_prefactor": 13.0}, {"step": "Ir(chd)* → Ir(cyclo[CH2CHCHCHCHCH])* + H*", "rev-vdW-DF2": [-0.42, 0.44, 8.8, 9.3, 9.6], "r²SCAN+rVV10": [-0.53, 0.36, 9.7, 10.0, 10.2], "optB88-vdW": [-0.35, 0.57, 7.5, 8.2, 8.7], "RPBE": [-0.26, 1.09, 1.8, 3.5, 4.7], "bonds_at_the_saddle": "C–H 1.59 Å", "log10_prefactor": 13.1}, {"step": "(EtCp)* → cyclo[C(CH2CH2)CHCHCHCH]* + H*", "rev-vdW-DF2": [-0.48, 0.44, 8.6, 9.1, 9.6], "r²SCAN+rVV10": [-0.63, 0.37, 9.4, 9.8, 10.1], "optB88-vdW": [-0.4, 0.55, 7.5, 8.2, 8.8], "RPBE": [-0.1, 0.78, 5.0, 6.2, 7.0], "bonds_at_the_saddle": "C–H 1.44 Å", "log10_prefactor": 13.0}, {"step": "cyclo[C(CH2CH2)CHCHCHCH]* → cyclo[C(CH2CH)CHCHCHCH]* + H*", "rev-vdW-DF2": [-0.5, 0.14, 12.5, 12.6, 12.6], "r²SCAN+rVV10": [-0.61, 0.08, 13.0, 13.1, 13.0], "optB88-vdW": [-0.41, 0.22, 11.6, 11.8, 12.0], "RPBE": [-0.41, 0.21, 11.7, 11.9, 12.1], "bonds_at_the_saddle": "C–H 1.50 Å", "log10_prefactor": 13.8}, {"step": "Ir(cyclo[CH2CHCHCHCHCH])* → Ir* + cyclo[CH2CHCHCHCHCH]*", "rev-vdW-DF2": [-0.63, 5.5, 6.6, 7.4], "r²SCAN+rVV10": [-0.69, 0.57, 6.7, 7.5, 8.2], "optB88-vdW": [-0.6, 0.75, 4.7, 5.9, 6.8], "RPBE": [0.01, 1.45, -2.8, -0.2, 1.5], "bonds_at_the_saddle": "Ir–C 3.10 Å", "log10_prefactor": 12.5}, {"step": "cyclo[CH2CHCHCHCHCH]* → C6H6* + H*", "rev-vdW-DF2": [0.59, 7.9, 8.9, 9.6], "r²SCAN+rVV10": [-0.79, 0.56, 8.3, 9.2, 9.8], "optB88-vdW": [-0.61, 7.1, 8.2, 9.0], "RPBE": [-0.57, 0.66, 7.2, 8.3, 9.0], "bonds_at_the_saddle": "C–H 1.33 Å", "log10_prefactor": 14.1}, {"step": "C6H6* → cyclo[CCHCHCHCHCH]* + H*", "rev-vdW-DF2": [0.66, 1.35, -0.1, 2.1, 3.7], "r²SCAN+rVV10": [0.6, 1.35, -0.2, 2.1, 3.7], "optB88-vdW": [0.72, 1.43, -1.0, 1.4, 3.1], "RPBE": [0.72, 1.41, -0.8, 1.6, 3.3], "bonds_at_the_saddle": "C–H 1.55 Å", "log10_prefactor": 14.0}, {"step": "cyclo[CCHCHCHCHCH]* → cyclo[CCCHCHCHCH]* + H*", "rev-vdW-DF2": [-0.3, 0.37, 10.4, 10.9, 11.3], "r²SCAN+rVV10": [-0.36, 0.36, 10.4, 11.0, 11.3], "optB88-vdW": [-0.32, 0.37, 10.4, 10.9, 11.3], "RPBE": [-0.43, 0.25, 11.6, 12.0, 12.2], "bonds_at_the_saddle": "C–H 1.44 Å", "log10_prefactor": 14.2}, {"step": "Ir* → Ir(s)", "reaction_energy_eV": {"rev-vdW-DF2": -0.85, "r²SCAN+rVV10": -0.91, "optB88-vdW": -0.74, "RPBE": -0.7}}, {"step": "cyclo[C(CH2CH)CHCHCHCH]* + O* → cyclo[C(CH2C)CHCHCHCH]* + OH*", "rev-vdW-DF2": [0.46, 9.2, 9.9, 10.3], "r²SCAN+rVV10": [-0.26, 0.49, 8.9, 9.6, 10.1], "optB88-vdW": [-0.14, 0.51, 8.6, 9.4, 9.9], "RPBE": [0.55, 8.2, 9.0, 9.6], "bonds_at_the_saddle": "C–H 1.37 Å, H–O 1.27 Å", "log10_prefactor": 13.9}, {"step": "cyclo[C(CH2C)CHCHCHCH]* + O* → cyclo[C(CH2CO)CHCHCHCH]*", "rev-vdW-DF2": [-0.01, 0.85, 4.0, 5.6, 6.7], "r²SCAN+rVV10": [0.06, 0.94, 3.1, 4.8, 6.0], "optB88-vdW": [-0.01, 0.86, 3.9, 5.5, 6.6], "RPBE": [-0.07, 0.91, 3.4, 5.1, 6.3], "bonds_at_the_saddle": "O–C 2.07 Å", "log10_prefactor": 13.1}, {"step": "cyclo[C(CH2CO)CHCHCHCH]* → cyclo[C(CH2)CHCHCHCH]* + CO*", "rev-vdW-DF2": [-0.99, 0.81, 6.0, 7.5, 8.5], "r²SCAN+rVV10": [-1.09, 0.85, 5.6, 7.1, 8.2], "optB88-vdW": [-1.05, 0.76, 6.5, 7.9, 8.9], "RPBE": [-1.27, 0.62, 8.0, 9.1, 9.9], "bonds_at_the_saddle": "C–C 2.07 Å", "log10_prefactor": 14.6}, {"step": "CO* + O* → CO2*", "rev-vdW-DF2": [0.86, 0.95, 2.3, 4.0, 5.2], "r²SCAN+rVV10": [0.84, 1.04, 1.4, 3.3, 4.6], "optB88-vdW": [0.95, 1.0, 1.4, 3.2, 4.5], "RPBE": [1.14, 1.14, -0.6, 1.6, 3.1], "bonds_at_the_saddle": "C–O 1.71 Å", "log10_prefactor": 12.4}, {"step": "CO2* → CO2(g)", "rev-vdW-DF2": [0.3, 0.3, 13.0, 13.1, 13.1], "r²SCAN+rVV10": [0.59, 0.59, 10.5, 11.6, 12.3], "optB88-vdW": [0.24, 0.24, 13.0, 13.1, 13.1], "RPBE": [-0.64, 0.0, 13.0, 13.1, 13.1], "log10_prefactor": 15.7}, {"step": "2 OH* → H2O* + O*", "times": "7/2", "rev-vdW-DF2": [0.47, 0.47, 9.8, 10.8, 11.4], "r²SCAN+rVV10": [0.59, 0.59, 8.5, 9.7, 10.6], "optB88-vdW": [0.47, 0.47, 9.8, 10.8, 11.3], "RPBE": [0.35, 0.35, 10.9, 11.2, 11.5], "bonds_at_the_saddle": "O–H 1.22 Å, H–O 1.22 Å", "log10_prefactor": 14.9}, {"step": "H2O* → H2O(g)", "times": "7/2", "rev-vdW-DF2": [0.56, 0.56, 9.5, 10.3, 10.9], "r²SCAN+rVV10": [0.72, 0.72, 7.8, 9.0, 9.7], "optB88-vdW": [0.56, 0.56, 9.5, 10.3, 10.9], "RPBE": [0.14, 0.14, 13.0, 13.1, 13.1], "log10_prefactor": 15.3}, {"step": "H* + O* → OH*", "times": "6", "rev-vdW-DF2": [-0.02, 0.82, 5.0, 6.5, 7.5], "r²SCAN+rVV10": [-0.02, 0.93, 3.8, 5.5, 6.7], "optB88-vdW": [-0.04, 0.86, 4.6, 6.1, 7.2], "RPBE": [-0.07, 0.84, 4.8, 6.2, 7.3], "bonds_at_the_saddle": "O–H 1.40 Å", "log10_prefactor": 13.6}]}, {"dose": "O3", "sum": "cyclo[C(CH2)CHCHCHCH]* + cyclo[CCCHCHCHCH]* + 69/2 O3(g) → 12 CO2(g) + 69/2 O2(g) + 5 H2O(g) + 11/2 O*", "steps": [{"step": "O3(g) → O2* + O*", "times": "69/2", "note": "No minimum was found for O3*, whose pieces stand for it.", "rev-vdW-DF2": [-5.43, 0.0, 5.1, 5.0, 5.0], "r²SCAN+rVV10": [-5.93, 0.0, 5.1, 5.0, 5.0], "optB88-vdW": [-5.52, 0.0, 5.1, 5.0, 5.0], "RPBE": [-4.49, 0.0, 5.1, 5.0, 5.0]}, {"step": "O2* → O2(g)", "times": "69/2", "rev-vdW-DF2": [2.0, 2.0, -4.0, -0.4, 2.1], "r²SCAN+rVV10": [1.94, 1.94, -3.5, 0.0, 2.5], "optB88-vdW": [2.02, 2.02, -4.3, -0.6, 1.9], "RPBE": [1.32, 1.32, 3.2, 5.5, 7.1], "log10_prefactor": 17.1}, {"step": "cyclo[C(CH2)CHCHCHCH]* + O* → cyclo[C(CH2O)CHCHCHCH]*", "rev-vdW-DF2": [0.23, 1.1, 1.2, 3.3, 4.7], "r²SCAN+rVV10": [0.23, 1.27, -0.5, 1.8, 3.5], "optB88-vdW": [0.26, 1.04, 1.9, 3.8, 5.1], "RPBE": [0.31, 1.09, 1.4, 3.4, 4.8], "bonds_at_the_saddle": "O–C 2.19 Å", "log10_prefactor": 13.0}, {"step": "cyclo[C(CH2O)CHCHCHCH]* → cyclo[C(CHO)CHCHCHCH]* + H*", "rev-vdW-DF2": [-0.05, 0.7, 7.6, 8.6, 9.3], "r²SCAN+rVV10": [-0.11, 0.76, 7.0, 8.1, 8.9], "optB88-vdW": [0.01, 0.74, 7.1, 8.2, 9.0], "RPBE": [-0.07, 0.68, 7.8, 8.8, 9.5], "bonds_at_the_saddle": "C–H 1.57 Å", "log10_prefactor": 14.7}, {"step": "cyclo[C(CHO)CHCHCHCH]* → cyclo[C(CO)CHCHCHCH]* + H*", "rev-vdW-DF2": [-0.18, 0.66, 7.3, 8.3, 9.0], "r²SCAN+rVV10": [-0.2, 0.65, 7.4, 8.4, 9.0], "optB88-vdW": [-0.16, 0.76, 6.2, 7.4, 8.2], "RPBE": [-0.36, 0.72, 6.6, 7.7, 8.5], "bonds_at_the_saddle": "C–H 1.45 Å", "log10_prefactor": 14.1}, {"step": "cyclo[C(CO)CHCHCHCH]* → cyclo[CCHCHCHCH]* + CO*", "rev-vdW-DF2": [-0.5, 0.68, 6.6, 7.8, 8.7], "r²SCAN+rVV10": [-0.61, 0.66, 6.8, 8.0, 8.9], "optB88-vdW": [-0.53, 6.7, 7.9, 8.8], "RPBE": [-0.59, 0.65, 6.9, 8.1, 8.9], "bonds_at_the_saddle": "C–C 1.97 Å", "log10_prefactor": 13.8}, {"step": "cyclo[CCHCHCHCH]* → cyclo[CCCHCHCH]* + H*", "rev-vdW-DF2": [-0.08, 0.54, 8.5, 9.3, 9.9], "r²SCAN+rVV10": [-0.18, 0.5, 8.9, 9.7, 10.2], "optB88-vdW": [-0.03, 0.6, 7.8, 8.8, 9.4], "RPBE": [-0.08, 0.54, 8.4, 9.3, 9.9], "bonds_at_the_saddle": "C–H 1.51 Å", "log10_prefactor": 14.1}, {"step": "cyclo[CCCHCHCH]* → CCHCHCHC*", "rev-vdW-DF2": [-0.36, 0.94, 4.6, 6.3, 7.5], "r²SCAN+rVV10": [-0.5, 1.04, 3.5, 5.4, 6.8], "optB88-vdW": [-0.32, 0.83, 5.8, 7.3, 8.3], "RPBE": [-0.27, 0.72, 6.9, 8.2, 9.1], "bonds_at_the_saddle": "C–C 2.06 Å", "log10_prefactor": 14.5}, {"step": "cyclo[CCCHCHCHCH]* + O* → cyclo[C(O)CCHCHCHCH]*", "rev-vdW-DF2": [0.44, 1.77, -5.2, -1.9, 0.4], "r²SCAN+rVV10": [0.41, 1.92, -6.8, -3.3, -0.7], "optB88-vdW": [0.54, 1.7, -4.5, -1.3, 0.9], "RPBE": [0.58, 1.56, -2.9, 0.0, 2.0], "bonds_at_the_saddle": "O–C 1.85 Å", "log10_prefactor": 13.7}, {"step": "cyclo[C(O)CCHCHCHCH]* → cyclo[C(O)CCCHCHCH]* + H*", "rev-vdW-DF2": [-0.07, 0.56, 8.8, 9.7, 10.3], "r²SCAN+rVV10": [-0.07, 0.61, 8.3, 9.2, 9.9], "optB88-vdW": [-0.1, 0.54, 9.0, 9.9, 10.4], "RPBE": [-0.15, 0.49, 9.6, 10.3, 10.8], "bonds_at_the_saddle": "C–H 1.48 Å", "log10_prefactor": 14.6}, {"step": "cyclo[C(O)CCCHCHCH]* → CCCHCHCHCO*", "rev-vdW-DF2": [-0.73, 0.74, 5.6, 7.0, 7.9], "r²SCAN+rVV10": [-0.91, 0.78, 5.2, 6.6, 7.6], "optB88-vdW": [-0.56, 0.74, 5.6, 6.9, 7.9], "RPBE": [-0.45, 0.7, 6.1, 7.3, 8.2], "bonds_at_the_saddle": "C–C 2.01 Å", "log10_prefactor": 13.4}, {"step": "CCCHCHCHCO* → CHCHCHCC* + CO*", "rev-vdW-DF2": [-0.94, 0.41, 9.7, 10.5, 11.1], "r²SCAN+rVV10": [-1.02, 0.42, 9.6, 10.4, 11.0], "optB88-vdW": [-1.04, 0.36, 10.2, 10.9, 11.4], "RPBE": [-1.36, 0.1, 13.0, 13.1, 13.1], "bonds_at_the_saddle": "C–C 1.72 Å", "log10_prefactor": 14.1}, {"step": "CCHCHCHC* + O* → CCHCHCHCO*", "rev-vdW-DF2": [0.07, 0.72, 5.4, 6.8, 7.7], "r²SCAN+rVV10": [0.24, 0.91, 3.5, 5.2, 6.4], "optB88-vdW": [0.09, 6.0, 7.3, 8.1], "RPBE": [-0.14, 0.57, 7.1, 8.1, 8.9], "bonds_at_the_saddle": "C–O 1.99 Å", "log10_prefactor": 13.1}, {"step": "CCHCHCHCO* → CHCHCHC* + CO*", "rev-vdW-DF2": [-1.02, 0.25, 10.4, 10.9, 11.2], "r²SCAN+rVV10": [-1.19, 0.16, 11.4, 11.7, 11.9], "optB88-vdW": [-1.02, 0.27, 10.2, 10.7, 11.1], "RPBE": [-1.16, 0.19, 11.0, 11.3, 11.6], "bonds_at_the_saddle": "C–C 1.71 Å", "log10_prefactor": 13.1}, {"step": "CHCHCHC* → CCHCHC* + H*", "rev-vdW-DF2": [-0.2, 0.56, 8.5, 9.4, 10.0], "r²SCAN+rVV10": [-0.32, 0.51, 9.0, 9.8, 10.4], "optB88-vdW": [-0.15, 0.61, 8.0, 8.9, 9.6], "RPBE": [-0.16, 0.59, 8.1, 9.1, 9.7], "bonds_at_the_saddle": "C–H 1.42 Å", "log10_prefactor": 14.3}, {"step": "CHCHCHCC* + O* → CCHCHCC* + OH*", "rev-vdW-DF2": [0.19, 0.51, 8.6, 9.3, 9.9], "r²SCAN+rVV10": [0.11, 0.53, 8.4, 9.2, 9.7], "optB88-vdW": [0.22, 0.58, 7.9, 8.7, 9.4], "RPBE": [0.2, 0.6, 7.7, 8.6, 9.2], "bonds_at_the_saddle": "C–H 1.39 Å, H–O 1.21 Å", "log10_prefactor": 13.8}, {"step": "CCHCHCC* + O* → CCCHCHCO*", "rev-vdW-DF2": [-0.25, 0.56, 7.0, 8.0, 8.7], "r²SCAN+rVV10": [-0.1, 5.8, 7.0, 7.9], "optB88-vdW": [-0.25, 0.59, 6.6, 7.7, 8.4], "RPBE": [-0.46, 0.61, 6.4, 7.5, 8.3], "bonds_at_the_saddle": "C–O 2.00 Å", "log10_prefactor": 12.9}, {"step": "CCCHCHCO* → CHCHCC* + CO*", "rev-vdW-DF2": [-0.86, 0.36, 9.7, 10.4, 10.8], "r²SCAN+rVV10": [-1.01, 0.3, 10.4, 10.9, 11.3], "optB88-vdW": [-0.87, 0.39, 9.4, 10.1, 10.6], "RPBE": [-0.96, 0.35, 9.9, 10.5, 10.9], "bonds_at_the_saddle": "C–C 1.73 Å", "log10_prefactor": 13.5}, {"step": "CCHCHC* + O* → CCHCHCO*", "rev-vdW-DF2": [-0.09, 1.01, 1.8, 3.6, 4.9], "r²SCAN+rVV10": [0.03, 1.08, 1.0, 3.0, 4.4], "optB88-vdW": [-0.21, 0.92, 2.7, 4.4, 5.6], "RPBE": [-0.31, 1.05, 1.4, 3.3, 4.7], "bonds_at_the_saddle": "C–O 2.13 Å", "log10_prefactor": 12.5}, {"step": "CCHCHCO* → CHCHC* + CO*", "rev-vdW-DF2": [-0.69, 0.79, 5.3, 6.8, 7.8], "r²SCAN+rVV10": [-0.83, 0.75, 5.7, 7.1, 8.0], "optB88-vdW": [-0.7, 0.82, 5.0, 6.5, 7.5], "RPBE": [-0.8, 0.77, 5.5, 6.9, 7.9], "bonds_at_the_saddle": "C–C 1.65 Å", "log10_prefactor": 13.7}, {"step": "CHCHCC* + O* → CCCHCHO*", "rev-vdW-DF2": [0.26, 1.13, 0.6, 2.7, 4.2], "r²SCAN+rVV10": [0.33, 1.21, -0.3, 2.0, 3.6], "optB88-vdW": [0.25, 1.09, 1.0, 3.0, 4.5], "RPBE": [0.21, 1.17, 0.1, 2.3, 3.9], "bonds_at_the_saddle": "C–O 2.23 Å", "log10_prefactor": 12.6}, {"step": "CCCHCHO* → CCCHCO* + H*", "rev-vdW-DF2": [-0.24, 0.59, 8.3, 9.3, 9.9], "r²SCAN+rVV10": [-0.3, 0.64, 7.8, 8.9, 9.6], "optB88-vdW": [-0.22, 0.59, 8.3, 9.3, 9.9], "RPBE": [-0.39, 0.39, 10.5, 11.0, 11.4], "bonds_at_the_saddle": "C–H 1.30 Å", "log10_prefactor": 14.4}, {"step": "CCCHCO* → CHCC* + CO*", "rev-vdW-DF2": [-0.34, 0.83, 5.3, 6.8, 7.8], "r²SCAN+rVV10": [-0.45, 0.85, 5.1, 6.6, 7.7], "optB88-vdW": [-0.39, 0.8, 5.6, 7.0, 8.0], "RPBE": [-0.43, 0.82, 5.4, 6.9, 7.9], "bonds_at_the_saddle": "C–C 2.09 Å", "log10_prefactor": 14.1}, {"step": "CHCHC* + O* → CHCHCO*", "rev-vdW-DF2": [-0.12, 0.76, 4.9, 6.2, 7.2], "r²SCAN+rVV10": [-0.05, 0.88, 3.6, 5.2, 6.3], "optB88-vdW": [-0.09, 0.78, 4.6, 6.0, 7.0], "RPBE": [-0.29, 0.82, 4.2, 5.7, 6.8], "bonds_at_the_saddle": "C–O 2.00 Å", "log10_prefactor": 12.9}, {"step": "CHCHCO* → C2H2* + CO*", "rev-vdW-DF2": [-1.49, 0.05, 12.3, 12.4, 12.5], "r²SCAN+rVV10": [-1.59, 0.04, 12.5, 12.6, 12.6], "optB88-vdW": [-1.53, 0.07, 12.2, 12.3, 12.3], "RPBE": [-1.63, 0.05, 12.3, 12.4, 12.5], "bonds_at_the_saddle": "C–C 1.70 Å", "log10_prefactor": 12.9}, {"step": "CHCC* + O* → CCCHO*", "rev-vdW-DF2": [-0.39, 0.49, 7.5, 8.3, 9.0], "r²SCAN+rVV10": [-0.4, 0.56, 6.7, 7.7, 8.4], "optB88-vdW": [-0.33, 0.5, 7.3, 8.2, 8.9], "RPBE": [-0.37, 0.53, 7.0, 8.0, 8.7], "bonds_at_the_saddle": "C–O 2.09 Å", "log10_prefactor": 12.6}, {"step": "CCCHO* → HCO* + C2*", "rev-vdW-DF2": [0.11, 0.86, 4.4, 5.9, 7.0], "r²SCAN+rVV10": [0.11, 0.95, 3.4, 5.1, 6.4], "optB88-vdW": [0.06, 0.8, 5.1, 6.5, 7.5], "RPBE": [0.12, 0.76, 5.4, 6.8, 7.8], "bonds_at_the_saddle": "C–C 2.14 Å", "log10_prefactor": 13.5}, {"step": "C2H2* + O* → CHCHO*", "rev-vdW-DF2": [0.42, 1.32, -1.3, 1.1, 2.9], "r²SCAN+rVV10": [0.38, 1.36, -1.8, 0.8, 2.6], "optB88-vdW": [0.41, 1.33, -1.4, 1.1, 2.8], "RPBE": [0.44, 1.35, -1.7, 0.8, 2.6], "bonds_at_the_saddle": "C–O 1.91 Å", "log10_prefactor": 12.7}, {"step": "CHCHO* → HCO* + CH*", "rev-vdW-DF2": [-0.62, 1.0, 3.1, 4.8, 6.1], "r²SCAN+rVV10": [1.11, 1.9, 3.9, 5.3], "optB88-vdW": [-0.52, 1.01, 3.0, 4.8, 6.1], "RPBE": [-0.6, 0.88, 4.4, 5.9, 7.0], "bonds_at_the_saddle": "C–C 1.88 Å", "log10_prefactor": 13.7}, {"step": "HCO* → CO* + H*", "times": "3", "rev-vdW-DF2": [-0.87, 0.71, 7.1, 8.4, 9.3], "r²SCAN+rVV10": [-0.95, 0.84, 5.7, 7.2, 8.3], "optB88-vdW": [-0.91, 0.65, 7.7, 8.9, 9.7], "RPBE": [-1.19, 0.41, 10.3, 11.0, 11.5], "bonds_at_the_saddle": "C–H 1.17 Å", "log10_prefactor": 14.6}, {"step": "C2* + O* → CCO*", "rev-vdW-DF2": [-0.97, 1.53, -3.1, -0.3, 1.7], "r²SCAN+rVV10": [-0.92, 1.62, -4.1, -1.1, 1.0], "optB88-vdW": [-0.93, 1.59, -3.7, -0.8, 1.3], "RPBE": [-1.27, 1.52, -3.0, -0.2, 1.8], "bonds_at_the_saddle": "C–O 1.86 Å", "log10_prefactor": 13.2}, {"step": "CCO* → CO* + C*", "rev-vdW-DF2": [-0.96, 0.61, 6.7, 7.8, 8.5], "r²SCAN+rVV10": [-1.12, 0.61, 6.7, 7.8, 8.5], "optB88-vdW": [-0.95, 0.65, 6.3, 7.4, 8.2], "RPBE": [-1.0, 0.6, 6.8, 7.8, 8.5], "bonds_at_the_saddle": "C–C 1.79 Å", "log10_prefactor": 13.1}, {"step": "CH* + O* → HCO*", "rev-vdW-DF2": [0.26, 0.91, 2.9, 4.6, 5.8], "r²SCAN+rVV10": [0.32, 1.0, 1.9, 3.8, 5.1], "optB88-vdW": [0.23, 0.84, 3.7, 5.2, 6.3], "RPBE": [0.28, 0.93, 2.7, 4.4, 5.7], "bonds_at_the_saddle": "C–O 1.99 Å", "log10_prefactor": 12.6}, {"step": "2 OH* → H2O* + O*", "times": "5", "values": "as above"}, {"step": "H2O* → H2O(g)", "times": "5", "values": "as above"}, {"step": "C* + O* → CO*", "rev-vdW-DF2": [-0.7, 1.42, -2.4, 0.2, 2.1], "r²SCAN+rVV10": [-0.64, 1.54, -3.7, -0.9, 1.2], "optB88-vdW": [-0.81, 1.34, -1.6, 0.9, 2.7], "RPBE": [-1.04, 1.44, -2.6, 0.1, 2.0], "bonds_at_the_saddle": "C–O 2.00 Å", "log10_prefactor": 12.7}, {"step": "CO* + O* → CO2*", "times": "12", "values": "as above"}, {"step": "CO2* → CO2(g)", "times": "12", "values": "as above"}, {"step": "H* + O* → OH*", "times": "9", "values": "as above"}]}]}, "competing_reactions": {"fastest_steps_of_each_reactant_and_ligand": {"Ir(EtCp)(chd)*": [{"step": "Ir(EtCp)(chd)* → Ir(chd)* + (EtCp)*", "values": "as above"}, {"step": "Ir(EtCp)(chd)* + H* → Ir(chd)* + EtCpH*", "note": "Its top isn't a converged saddle, but is held where a learned potential's was.", "rev-vdW-DF2": [-3.43, 0.13, 11.3, 11.4, 11.4], "r²SCAN+rVV10": [-3.65, 0.02, 12.4, 12.3, 12.2], "optB88-vdW": [-3.37, 0.25, 10.0, 10.3, 10.5], "RPBE": [-2.7, 0.52, 7.2, 7.9, 8.5], "log10_prefactor": 12.5}, {"step": "Ir(EtCp)(chd)* + O* → Ir(chd)* + cyclo[C(CH2CH3)(O)CHCHCHCH]*", "note": "Its top is the highest of several saddles.", "rev-vdW-DF2": [-3.45, 0.35, 9.1, 9.6, 10.0], "r²SCAN+rVV10": [-3.81, 0.28, 9.9, 10.3, 10.6], "optB88-vdW": [-3.34, 0.45, 8.1, 8.8, 9.3], "RPBE": [-2.74, 5.8, 6.9, 7.7], "bonds_at_the_saddle": "Ir–C 2.20 Å, C–O 4.00 Å", "log10_prefactor": 12.7}, {"step": "Ir(EtCp)(chd)* → Ir(EtCp)(chd)(g)", "rev-vdW-DF2": [1.62, 1.62, 0.9, 3.8, 5.8], "r²SCAN+rVV10": [1.98, 1.98, -2.9, 0.7, 3.2], "optB88-vdW": [1.7, 1.7, 0.1, 3.1, 5.2], "RPBE": [-0.07, 0.0, 13.0, 13.1, 13.1], "log10_prefactor": 18.1}], "(EtCp)*": [{"step": "(EtCp)* → cyclo[C(CH2CH2)CHCHCHCH]* + H*", "values": "as above"}, {"step": "(EtCp)* + O* → cyclo[C(CH2CH2)CHCHCHCH]* + OH*", "rev-vdW-DF2": [-0.51, 0.9, 3.7, 5.1, 6.1], "r²SCAN+rVV10": [-0.65, 0.86, 4.1, 5.4, 6.3], "optB88-vdW": [-0.43, 1.01, 2.5, 4.1, 5.2], "RPBE": [1.31, -0.6, 1.5, 3.0], "bonds_at_the_saddle": "C–H 1.37 Å, H–O 1.34 Å", "log10_prefactor": 13.0}], "chd*": [{"step": "chd* → cyclo[CH2CHCHCHCHCH]* + H*", "rev-vdW-DF2": [-0.93, 0.12, 12.5, 12.6, 12.6], "r²SCAN+rVV10": [-1.1, 0.04, 13.0, 13.1, 13.1], "optB88-vdW": [-0.86, 0.19, 11.8, 12.0, 12.1], "RPBE": [-0.76, 0.24, 11.3, 11.6, 11.8], "bonds_at_the_saddle": "C–H 1.39 Å", "log10_prefactor": 13.7}, {"step": "chd* → chd(g)", "rev-vdW-DF2": [2.98, 2.98, -13.1, -7.6, -3.8], "r²SCAN+rVV10": [3.4, 3.4, -17.4, -11.2, -6.8], "optB88-vdW": [2.84, 2.84, -11.6, -6.3, -2.7], "RPBE": [1.36, 1.36, 4.2, 6.7, 8.4], "log10_prefactor": 18.7}]}, "the_precursor_alone": {"about": "One dose and purge of the precursor on the clean face at 400 °C, in rev-vdW-DF2's simulation.", "gases_given_off_less_taken_up_per_nm2": {"H2(g)": 7.9, "Ir(EtCp)(chd)(g)": -1.4, "C6H6(g)": 0.34}, "left_on_each_nm2": {"CCCHCHCC*": 2.2, "CHCCHCHC*": 0.52, "C*": 0.23, "CCHCHC*": 0.057}, "one_of_its_routes": "Ir(EtCp)(chd)(g) → Ir(s) + C6H6(g) + 1/3 CCCHCHCC* + CHCCHCHC* + 11/3 H2(g)", "steps": [{"step": "Ir(EtCp)(chd)(g) → Ir(EtCp)(chd)*", "values": "as above"}, {"step": "Ir(EtCp)(chd)* → Ir(chd)* + (EtCp)*", "values": "as above"}, {"step": "Ir(chd)* → Ir(cyclo[CH2CHCHCHCHCH])* + H*", "values": "as above"}, {"step": "(EtCp)* → cyclo[C(CH2CH2)CHCHCHCH]* + H*", "values": "as above"}, {"step": "cyclo[C(CH2CH2)CHCHCHCH]* → cyclo[C(CH2CH)CHCHCHCH]* + H*", "values": "as above"}, {"step": "Ir(cyclo[CH2CHCHCHCHCH])* → Ir* + cyclo[CH2CHCHCHCHCH]*", "values": "as above"}, {"step": "cyclo[C(CH2CH)CHCHCHCH]* → cyclo[C(CH2C)CHCHCHCH]* + H*", "rev-vdW-DF2": [-0.14, 7.3, 8.3, 9.1], "r²SCAN+rVV10": [-0.25, 0.63, 7.6, 8.6, 9.3], "optB88-vdW": [-0.1, 0.72, 6.7, 7.8, 8.7], "RPBE": [-0.1, 0.71, 6.8, 7.9, 8.7], "bonds_at_the_saddle": "C–H 1.41 Å", "log10_prefactor": 14.1}, {"step": "cyclo[C(CH2C)CHCHCHCH]* → CHCHCHCHCCH2C*", "rev-vdW-DF2": [0.38, 1.09, 1.7, 3.7, 5.1], "r²SCAN+rVV10": [0.2, 1.07, 1.9, 3.9, 5.2], "optB88-vdW": [0.49, 1.14, 1.2, 3.2, 4.7], "RPBE": [0.51, 1.13, 1.3, 3.3, 4.7], "bonds_at_the_saddle": "C–C 1.97 Å", "log10_prefactor": 13.3}, {"step": "cyclo[CH2CHCHCHCHCH]* → C6H6* + H*", "values": "as above"}, {"step": "CHCHCHCHCCH2C* → CHCCHCHCCH2C* + H*", "rev-vdW-DF2": [0.13, 11.7, 11.9, 12.1], "r²SCAN+rVV10": [-0.7, 11.3, 11.6, 11.7], "optB88-vdW": [-0.69, 0.12, 11.7, 11.9, 12.1], "RPBE": [-0.7, 0.09, 12.1, 12.2, 12.3], "bonds_at_the_saddle": "C–H 1.35 Å", "log10_prefactor": 13.0}, {"step": "CHCCHCHCCH2C* → CHCCHCHC* + CH2C*", "rev-vdW-DF2": [0.19, 1.16, 2.2, 4.3, 5.7], "r²SCAN+rVV10": [0.15, 1.24, 1.4, 3.6, 5.2], "optB88-vdW": [0.26, 1.11, 2.8, 4.7, 6.1], "RPBE": [0.14, 1.1, 2.9, 4.8, 6.2], "bonds_at_the_saddle": "C–C 2.50 Å", "log10_prefactor": 14.5}, {"step": "C6H6* → C6H6(g)", "rev-vdW-DF2": [3.11, 3.11, -15.5, -9.8, -5.8], "r²SCAN+rVV10": [3.58, 3.58, -20.5, -13.9, -9.3], "optB88-vdW": [2.9, 2.9, -13.3, -8.0, -4.3], "RPBE": [1.42, 1.42, 2.5, 5.0, 6.8], "log10_prefactor": 17.5}, {"step": "CH2C* → CHC* + H*", "rev-vdW-DF2": [-0.34, 0.41, 9.7, 10.2, 10.6], "r²SCAN+rVV10": [-0.43, 0.37, 10.1, 10.6, 10.9], "optB88-vdW": [-0.3, 0.44, 9.3, 9.9, 10.4], "RPBE": [-0.23, 0.5, 8.7, 9.5, 10.0], "bonds_at_the_saddle": "C–H 1.44 Å", "log10_prefactor": 13.8}, {"step": "CHC* → CH* + C*", "times": "1/3", "rev-vdW-DF2": [-0.58, 1.35, -0.8, 1.6, 3.3], "r²SCAN+rVV10": [-0.71, 1.35, -0.9, 1.6, 3.3], "optB88-vdW": [-0.47, 1.4, -1.4, 1.1, 2.9], "RPBE": [-0.56, 1.35, -0.8, 1.6, 3.3], "bonds_at_the_saddle": "C–C 1.95 Å", "log10_prefactor": 13.5}, {"step": "2 CHC* → CCHCHC*", "times": "1/3", "rev-vdW-DF2": [0.29, 1.6, -4.2, -1.2, 0.9], "r²SCAN+rVV10": [0.35, 1.71, -5.4, -2.2, 0.0], "optB88-vdW": [0.3, 1.59, -4.2, -1.2, 0.9], "RPBE": [0.27, 1.64, -4.6, -1.6, 0.6], "bonds_at_the_saddle": "C–C 2.00 Å", "log10_prefactor": 12.8}, {"step": "CH* → C* + H*", "times": "1/3", "rev-vdW-DF2": [0.09, 1.03, 3.5, 5.2, 6.5], "r²SCAN+rVV10": [0.01, 1.06, 3.3, 5.0, 6.3], "optB88-vdW": [0.13, 1.09, 2.9, 4.8, 6.1], "RPBE": [0.14, 1.08, 3.0, 4.8, 6.1], "bonds_at_the_saddle": "C–H 1.46 Å", "log10_prefactor": 14.3}, {"step": "CCHCHC* + C* → CCHCHCC*", "times": "1/3", "rev-vdW-DF2": [0.43, 1.81, -6.1, -2.7, -0.4], "r²SCAN+rVV10": [0.5, 2.0, -8.0, -4.4, -1.7], "optB88-vdW": [0.3, 1.79, -5.9, -2.6, -0.2], "RPBE": [0.45, 1.8, -5.9, -2.6, -0.3], "bonds_at_the_saddle": "C–C 1.87 Å", "log10_prefactor": 13.2}, {"step": "CCHCHCC* + C* → CCCHCHCC*", "times": "1/3", "rev-vdW-DF2": [0.0, 1.39, -1.9, 0.7, 2.5], "r²SCAN+rVV10": [0.08, 1.5, -3.1, -0.3, 1.7], "optB88-vdW": [0.0, 1.34, -1.3, 1.2, 2.9], "RPBE": [0.02, 1.42, -2.1, 0.5, 2.3], "bonds_at_the_saddle": "C–C 2.22 Å", "log10_prefactor": 12.9}, {"step": "2 H* → H2*, with no saddle by assumption", "times": "11/3", "note": "Many starts of H2* fell apart as they relaxed on the learned potential PET-MAD, so the simulation lets it split and rejoin with no saddle, beside any path that has one. DFT didn't test that.", "reaction_energy_eV": {"rev-vdW-DF2": 1.24, "r²SCAN+rVV10": 1.51, "optB88-vdW": 1.13, "RPBE": 1.04}}, {"step": "H2* → H2(g)", "times": "11/3", "rev-vdW-DF2": [0.05, 0.05, 11.7, 11.6, 11.6], "r²SCAN+rVV10": [0.07, 0.07, 11.5, 11.5, 11.4], "optB88-vdW": [0.06, 0.06, 11.5, 11.5, 11.5], "RPBE": [-0.03, 0.0, 12.6, 12.3, 12.2], "log10_prefactor": 12.1}, {"step": "Ir* → Ir(s)", "values": "as above"}]}, "by_thermodynamics": {"about": "Each reactant's most favourable overall reaction by itself or with the film, whatever its rate, among the calculated solids and this network's gases, by rev-vdW-DF2's free energy at 300 °C.", "Ir(EtCp)(chd)": {"reaction": "Ir(EtCp)(chd)(g) → Ir(s) + 35/4 C(s) + 17/4 CH4(g)", "electronic energy, and free energy at 200, 300 and 400 °C with each gas at 1 bar, in eV": {"rev-vdW-DF2": [-5.58, -7.75, -8.15, -8.54], "r²SCAN+rVV10": [-5.75, -7.93, -8.33, -8.71], "optB88-vdW": [-5.77, -7.94, -8.34, -8.73], "RPBE": [-4.66, -6.84, -7.24, -7.62]}, "agreement": "The functionals agree on the sign at 300 °C, where they differ by up to 1.10 eV, or 14% of its mean size."}, "O3": {"reaction": "3/2 Ir(s) + O3(g) → 3/2 IrO2(s)", "electronic energy, and free energy at 200, 300 and 400 °C with each gas at 1 bar, in eV": {"rev-vdW-DF2": [-5.52, -4.38, -4.16, -3.93], "r²SCAN+rVV10": [-6.27, -5.12, -4.9, -4.68], "optB88-vdW": [-5.96, -4.81, -4.59, -4.37], "RPBE": [-4.19, -3.04, -2.82, -2.6]}, "agreement": "The functionals agree on the sign at 300 °C, where they differ by up to 2.08 eV, or 51% of its mean size."}}, "decomposition_in_the_gas": {"method": "Single points in Gaussian bases in our DFT code, on PBE0-D3(BJ) structures, for the single steps that a search with the learned potential OrbMol-v2 found likeliest. Saddles have transition-state theory's rates, and bonds that break without one a ceiling, from rejoining at every collision. The rates are for 10 Pa of the vapour in 100 Pa of N2, and are forward ones alone, so less is lost where the products rejoin. Surfaces, chains and routes of several steps aren't counted, and can be far faster. Against 5 measured rates of silanes' and aluminium alkyls' eliminations at high pressure, the rates were off by a mean factor of 18.1 in ωB97M-V, 19.8 in PBE0-D3(BJ) and 86.0 in r²SCAN-D4. As free-energy barriers, in ωB97M-V, 8 differences between them of over 0.2 eV (0.68 on average) were 29% off, and 100% had the right sign. So ωB97M-V missed our pass mark (tenfold, with differences under 50% off and 85% right in sign). No transition metal's rate was checked, nor the slowing at low pressure. These rates aren't in the simulation.", "Ir(EtCp)(chd)": {"fastest_at_400_°C": "Ir(EtCp)(chd) → Ir(cyclo[C(CH2)CHCHCHCH])(chd) + CH3", "doubts": ["A cyclic diene can pass its hydrogens to the metal and on to another ligand, or lose them as H2, in several steps, which the total lacks."], "log10 of a ceiling on the calculated channels' forward rate per second at 200, 300 and 400 °C": {"ωB97M-V": [-18.8, -12.1, -7.4], "PBE0-D3(BJ)": [-17.1, -10.7, -6.2], "r²SCAN-D4": [-13.6, -7.8, -3.8], "ωB97M(2)": [-19.1, -12.3, -7.6], "CCSD(T)": [-18.1, -11.6, -7.0]}}, "O3": {"fastest_at_400_°C": "O3 → O2 + O", "log10 of a ceiling on the calculated channels' forward rate per second at 200, 300 and 400 °C": {"ωB97M-V": [0.5, 1.8, 2.7], "PBE0-D3(BJ)": [0.5, 1.8, 2.7], "r²SCAN-D4": [-1.4, 0.2, 1.4], "ωB97M(2)": [0.3, 1.6, 2.5], "CCSD(T)": [-1.6, 0.1, 1.3]}}}}, "simulated_growth": {"about": "Simulated every 25 °C. Growth is the metal's atoms a nm² in the last cycle, and counts from 0.15. It's unlimited, as in chemical vapour deposition, if it's over 30 or if a dose of the precursor by itself still deposits over a quarter as much after 200 to 1,900 s of it, on the shared steps, which lack any traps or routes that this cycle's add. That deposit may then still be changing, by tenfold or more. What one reactant deposits otherwise is named at about that share, and etching is a net loss of the metal. Such rates assume an endless supply of gas. Self-limited growth needn't be saturated, since the cycle may clear the residues that stop a reactant by itself. A window is where growth is self-limited, the metal's share of the deposit is within 9 at.% of the film's, the precursor doesn't go on depositing with its residues, and no foreign solid is named. One is named only if it's favoured at the end of every dose (in unlimited growth, of the precursor's), among the elements and the incomplete set of compounds, nearly all binary, that were calculated. The face also has to hold over one atom a nm² of each of its foreign elements, even if only in whole ligands, so a solid may be favoured within a window too. Of several, the one that gains most for each of its atoms is named, though another may be more stable. Where the cycles swing, and no solid passes that test in all of them, one that passes it in over half of them is named. All four functionals put every checked deposition from a halide, a carbonyl or RuO4 too far uphill, by about half of its enthalpy's mean size, so a lack of growth, or etching, may be false even where they agree.", "doubt": "The precursor's carbon has no sink in the model's main runs, so any that stays shuts the face, and limits the growth by assumption. A lack of deposition by the precursor alone, or a window's upper end, is therefore no sign that it's stable. In the other limit, if its carbon can also become graphite with no barrier, which may be too easy, the precursor alone first goes on depositing at 300 °C in rev-vdW-DF2. Only bare C atoms and chains become graphite, so any other fragments can jam the face, and delay that by over 100 K. IrO2 or IrO3 leaves as fast as its vapour pressure in the model allows at 325 to 650 °C in rev-vdW-DF2; 500 to 650 °C in r²SCAN+rVV10; 350 to 650 °C in optB88-vdW. That rate is an upper bound, and the pressure can be several powers of ten off, so any etching, onset or end of growth there is unsure. Up to 400 °C the film is etched as IrO3 in only some functionals (400 °C in rev-vdW-DF2; 400 °C in optB88-vdW; 50 to 400 °C in RPBE), so that may be their error. At 50 °C that gas's vapour pressure is about 1e-21 Pa in rev-vdW-DF2, 1e-30 Pa in r²SCAN+rVV10, 1e-22 Pa in optB88-vdW and 1e2 Pa in RPBE. Whether rev-vdW-DF2 has a window rests on which adsorbates are assumed to crowd each other.", "rev-vdW-DF2": {"outcomes": {"50 °C": "no growth of Ir, with solid IrO2 favoured", "75 °C": "self-limited growth, with solid IrO2 favoured", "100 to 350 °C": "self-limited growth", "375 °C": "no growth of Ir", "400 to 650 °C": "etching"}, "°C": [100, 150, 200, 250, 300, 350, 400], "Ir in a cycle": [0.35, 2.3, 2.6, 2.1, 1.9, 1.4, -5.1], "Ir from the precursor alone, with no sink for its carbon": [0, 0, 0, 0, 0, 0, 0], "Ir from the precursor alone, if its residues can form solids, and its carbon graphite, with no barrier": [0, 0, 0, 0, 0.44, 5.4, 28], "earlier_cycles_that_did_grow_where_the_last_doesn't,_if_ten_or_more": {"50 °C": 54}, "C left in broken ligands by its first dose": [19, 18, 18, 17, 17, 17, 16], "at_50_°C_where_the_cycles_give_no_growth": {"left_on_each_nm2": {"O*": 13, "cyclo[CCCHCH(O)CHCH]*": 2.5, "CHCHO*": 0.49, "CCHCHCO*": 0.14}, "most_limiting_step": "cyclo[CCCHCH(O)CHCH]* → cyclo[CCCHCCH(O)CH]* + H*, in the dose and purge of O3. Its barrier on the bare face is 1.40 eV. Made ten times faster both ways, it raises the growth a few cycles later from 0.00031 to 0.00065, the most of 44 tried that pile up no residue. Over the last 20 of 200 more cycles the mean growth is 0.00075 with that haste, and 0.00023 without."}}, "r²SCAN+rVV10": {"outcomes": {"50 to 150 °C": "no growth of Ir, with solid IrO2 favoured", "175 to 550 °C": "self-limited growth", "575 to 650 °C": "etching"}, "°C": [100, 150, 200, 250, 300, 350, 400], "Ir in a cycle": [0, 0, 3.7, 3.5, 3.1, 2.7, 2.3], "Ir from the precursor alone, with no sink for its carbon": [0, 0, 0, 0, 0, 0, 0], "Ir from the precursor alone, if its residues can form solids, and its carbon graphite, with no barrier": [0, 0, 0, 0, 0, 0.49, 9.8], "earlier_cycles_that_did_grow_where_the_last_doesn't,_if_ten_or_more": {"100 °C": 10}, "where_the_layer_swings_from_cycle_to_cycle_so_that_the_last_ones'_mean_is_given": "50 °C", "C left in broken ligands by its first dose": [24, 24, 24, 22, 18, 18, 18], "at_150_°C_where_the_cycles_give_no_growth": {"left_on_each_nm2": {"O*": 13, "CCH2CCHCHCC*": 3.4}, "most_limiting_step": "CCH2CCHCHCC* → CCHCHCC* + CH2C*, in the dose and purge of O3. Its barrier on the bare face is 1.24 eV. Made ten times faster both ways, it raises the growth a few cycles later from 6.8e-06 to 1.2e-05, the most of 37 tried that pile up no residue. Over the last 20 of 200 more cycles the mean growth is 9.1e-05 with that haste, and 1e-05 without."}}, "optB88-vdW": {"outcomes": {"50 to 100 °C": "no growth of Ir, with solid IrO2 favoured", "125 °C": "self-limited growth, with solid IrO2 favoured", "150 to 375 °C": "self-limited growth", "400 to 650 °C": "etching"}, "°C": [100, 150, 200, 250, 300, 350, 400], "Ir in a cycle": [0.059, 2.5, 2.7, 2.9, 2.7, 2.2, -0.26], "Ir from the precursor alone, with no sink for its carbon": [0, 0, 0, 0, 0, 0, 0], "Ir from the precursor alone, if its residues can form solids, and its carbon graphite, with no barrier": [0, 0, 0, 0, 1.2, 6.7, 44], "earlier_cycles_that_did_grow_where_the_last_doesn't,_if_ten_or_more": {"100 °C": 11}, "C left in broken ligands by its first dose": [18, 18, 17, 17, 17, 17, 16], "at_100_°C_where_the_cycles_give_no_growth": {"left_on_each_nm2": {"O*": 13, "cyclo[CCCHCH(O)CHCH]*": 2.9}}}, "RPBE": {"outcomes": {"50 to 650 °C": "etching"}, "°C": [100, 150, 200, 250, 300, 350, 400], "Ir in a cycle": [-1500, -16000000, -15000000, -14000000, -12000000, -11000000, -10000000], "Ir from the precursor alone, with no sink for its carbon": [0, 0, 0, 0, 0, 0, 0], "Ir from the precursor alone, if its residues can form solids, and its carbon graphite, with no barrier": [0, 0, 0, 0, 0, 0, 0], "C left in broken ligands by its first dose": [0, 0, 0, 0, 0, 0, 0]}, "rev-vdW-DF2, if every adsorbate crowds every other": {"50 to 100 °C": "no growth of Ir, with solid IrO2 favoured", "125 to 150 °C": "no growth of Ir, with solid C favoured", "175 to 350 °C": "self-limited growth, with solid C favoured", "375 to 400 °C": "etching, with solid C favoured", "425 to 650 °C": "etching"}}, "one_simulated_cycle": {"about": "Cycle 5 of rev-vdW-DF2's simulation at 225 °C, on each nm². Only the largest amounts are given.", "doses": [{"dose": "Ir(EtCp)(chd)", "gases_given_off_less_taken_up": {"H2O(g)": 5.9, "CO2(g)": 3.6, "H2(g)": 3.4, "Ir(EtCp)(chd)(g)": -2.4, "C6H6(g)": 1.7, "CO(g)": 0.18}, "left_after_its_purge": {"CCHCHC*": 0.92, "cyclo[C(CH2)CHCHCHCH]*": 0.74, "cyclo[CCCHCHCHCH]*": 0.69, "CHCCHCHC*": 0.38, "CCHCHCC*": 0.33, "CHCHCCH*": 0.11}}, {"dose": "O3", "gases_given_off_less_taken_up": {"O2(g)": 26000000, "O3(g)": -17000000, "CO2(g)": 17, "H2O(g)": 5.7}, "left_after_its_purge": {"O*": 13}}]}, "simulated_window_up_to_400_°C": {"rev-vdW-DF2": "100 to 350 °C", "r²SCAN+rVV10": "175 to 400 °C", "optB88-vdW": "150 to 375 °C", "RPBE": "none", "agreement": "The functionals disagree on whether there is one.", "rev-vdW-DF2, if every adsorbate crowds every other": "none", "rev-vdW-DF2, if the steps whose tops weren't found have no barrier": "100 to 350 °C", "what the precursor's own deposition leaves of each window if its carbon can also become graphite with no barrier": {"rev-vdW-DF2": "100 to 300 °C", "r²SCAN+rVV10": "175 to 350 °C", "optB88-vdW": "150 to 275 °C"}, "caveat": "Within rev-vdW-DF2's window, a long dose of the precursor by itself favours solid C. It might go on decomposing on that solid, which the model can't show, so a real window may end far lower.", "solids_within_a_cycle": "At 225 °C rev-vdW-DF2 favours solid C after Ir(EtCp)(chd), by 0.38 eV an atom; and IrO2 after O3, by 0.49 eV an atom. The model keeps such atoms on top, for another dose to remove, so a real film may be less pure, or that solid.", "self-limited growth, without the window's other conditions": {"rev-vdW-DF2": "75 to 350 °C", "r²SCAN+rVV10": "175 to 400 °C", "optB88-vdW": "125 to 375 °C", "RPBE": "none"}}}